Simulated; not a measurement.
{"formula": "CsHoZnTe3", "space_group": "Cmcm", "property": "relaxed structure and ground state", "method": {"name": "optB88-vdW", "program": "VASP 6.6.1", "in_general": "The crystal is relaxed with density functional theory in VASP, a plane-wave PAW code, using optB88-vdW, a nonlocal van der Waals functional, with spin. DFT starts from a learned potential's guess (PET-MAD or PET-OMat) where that lies near the starting structure, and from the starting structure too where the guess goes far. A few collinear magnetic orders are tried wherever a moment survives, and the relaxation keeps the starting symmetry unless such an order lowers it. All this is at 0 K, for perfectly ordered crystals, without zero-point energy, spin–orbit coupling or a Hubbard U. VASP gives the energies, forces and stresses, and our own optimiser moves the atoms and the cell, with the stress corrected for the finite cutoff.", "caveats": ["Holding 4f in the core can leave false steps in formation energy against La and Lu, which keep it in the valence. We haven't measured them in optB88-vdW. A frozen 4f shell overstates the lanthanides' contraction. In our r²SCAN tests against measured cells, insulators' volumes were typically 2% too large with Pr or Nd and 1 to 2% too small with Dy to Tm, against 0.5% too large with Y, La or Lu.", "Spin–orbit coupling, which is left out, may narrow this gap. In our tests on 257 tellurides, pooled over methods from PBE and r²SCAN to hybrids and G₀W₀, it took 0.2 eV off the gap in the median, and up to 0.6.", "Our PAW files hold the 4f electrons of Ho in the core, as those of a trivalent ion, so its 4f moments and levels are left out unless a method treats that shell by name."]}, "notes": ["Ho is calculated as trivalent, with its 4f electrons held in the core, so their moment and levels are left out.", "Holding 4f in the core can leave false steps in formation energy against La and Lu, which keep it in the valence. We haven't measured them in optB88-vdW. A frozen 4f shell overstates the lanthanides' contraction. In our r²SCAN tests against measured cells, insulators' volumes were typically 2% too large with Pr or Nd and 1 to 2% too small with Dy to Tm, against 0.5% too large with Y, La or Lu."], "structure": {"cell": {"a": 4.4, "b": 16.751, "c": 11.635}, "sites": [["Cs", "4c", 0, 0.2545, 0.25], ["Ho", "4a", 0, 0, 0], ["Zn", "4c", 0, 0.5408, 0.25], ["Te", "4c", 0, 0.9406, 0.25], ["Te", "8f", 0, 0.3764, 0.5546]], "relaxed_in": "optB88-vdW", "starting_structure": "a measured one from the Crystallography Open Database", "before_relaxation": {"space_group": "Cmcm", "cell": {"a": 4.376, "b": 16.721, "c": 11.582}, "sites": [["Cs", "4c", 0, 0.2555, 0.25], ["Ho", "4a", 0, 0, 0], ["Zn", "4c", 0, 0.5397, 0.25], ["Te", "4c", 0, 0.9411, 0.25], ["Te", "8f", 0, 0.3776, 0.556]]}}, "values": {"volume_Å3_per_atom": 35.73, "density_g_per_cm3": 5.78, "formation_energy_eV_per_atom": -1.148, "band_gap_eV": 1.34, "least_direct_gap_eV": 1.34, "magnetic_order_without_4f_moments": "none"}, "measured": ["Measured at 153 K: a = 4.376 Å, b = 16.721 Å and c = 11.582 Å (Yao et al., Inorganic Chemistry, 2004; COD 4312035). The relaxed volume is 1.2% larger. In the measured cell, the relaxed fractional coordinates put every atom within 0.03 Å of its measured place."], "notes_on_the_results": {"notes": ["Relaxed CsHoZnTe₃: space group Cmcm, 12 atoms in the primitive cell, 35.73 Å³ per atom, 5.78 g/cm³", "Neighbours: Cs has 8 Te (2 at 3.81, 4 at 3.85 and 2 at 4.09 Å). Ho has 6 Te (2 at 3.07 and 4 at 3.09 Å) [HoTe₆ octahedron]. Zn has 4 Te (2 at 2.66 and 2 at 2.77 Å) [ZnTe₄ tetrahedron, angles 105 to 117°]. Te1 has 2 Zn at 2.77 Å (105° apart), 2 Ho at 3.07 Å and 2 Cs at 3.81 Å. Te2 has 1 Zn at 2.66 Å, 2 Ho at 3.09 Å and 3 Cs (2 at 3.85 and 1 at 4.09 Å). The shortest Ho–Zn distance is 3.71 Å.", "Formation energy: −1.148 eV per atom, from bcc Cs (space group Im-3m), hcp Ho (space group P6_3/mmc), hcp Zn (space group P6_3/mmc) and trigonal Te (space group P3_121).", "Magnetism: no moments survive from a start with parallel spins. Ho's 4f moment is left out, since its 4f electrons are held in the core.", "Band gap (optB88-vdW): 1.34 eV, direct, at Γ. Spin–orbit coupling, which is left out, may narrow this gap. In our tests on 257 tellurides, pooled over methods from PBE and r²SCAN to hybrids and G₀W₀, it took 0.2 eV off the gap in the median, and up to 0.6."]}, "run_times": {"this_calculation": ["VASP, optB88-vdW single point (12 atoms, 12 k-points, spin-polarised, light settings): 73 s on 16 vCPUs (AMD EPYC).", "The learned potential PET-OMat, finite-difference Hessian to precondition DFT's relaxation, 2 runs (12 atoms): 8 to 9 s each on 4 vCPUs (AMD EPYC).", "VASP, optB88-vdW relaxation, 2 runs (12 atoms): 3.5 min (81 k-points, 3 steps) and 4.1 min (12 k-points, 5 steps) on 16 vCPUs (AMD EPYC).", "VASP, optB88-vdW single point with band energies (12 atoms, 24 k-points, bands at 52 k-points): 1.9 min on 16 vCPUs (AMD EPYC).", "Together these used 2.9 vCPU-hours."]}}